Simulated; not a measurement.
{"formula": "Lu2(CN2)3", "space_group": "R32", "property": "Pockels effect", "method": {"name": "r²SCAN perturbation theory for χ⁽²⁾, the Raman tensors, the Born charges and the vibrations at Γ, in a clamped cell at 0 K and at low optical frequency", "program": "The DFT code, with our own scripts for combining those by Veithen, Gonze and Ghosez's formula", "known_error": "In our tests on ten bulk crystals with gaps over 1.5 eV in r²SCAN, a main entry was typically 16% from the measured one and 0.6 to 1.3 times it, but three or four times off against films of AlN and GaN, and other entries were rougher."}, "notes": ["r is in Voigt's notation, with x along a and z along c. Symmetry gives the entries that aren't listed, and all change sign in the inverted crystal.", "Each largest value is over all polarisations of the light and directions of the field. The field's sense, which isn't given, is the one that makes r positive, and its parts' signs follow that.", "A field E changes the refractive index n by −n³rE/2.", "A direction in square brackets is a lattice vector's.", "The remaining notes are on the crystal's structure and ground state.", "A real form can lie above another if it is made at high pressure or temperature. DFT can also misrank two forms, as r²SCAN puts rutile above anatase, and hcp Co above bcc.", "The gap in r²SCAN is typically 20 to 30% too narrow, by our tests."], "values": {"largest_r_pm_per_V": 3.85, "largest_n3r_pm_per_V": 18.8, "largest_n3r_over_the_permittivity_along_the_field_pm_per_V": 3.71, "of_the_largest_r": {"light_polarised": "along a", "field": "along a", "electrons_part_pm_per_V": 1.78, "ions_part_pm_per_V": 2.07, "clamped_permittivity_along_the_field": 5.06, "vibrations_that_give_most": [{"frequency_cm-1": 373, "part_pm_per_V": 0.82, "kinetic_energy": "79% on N and 17% on C"}, {"frequency_cm-1": 307, "part_pm_per_V": 0.65, "kinetic_energy": "64% on N and 30% on C"}]}, "of_the_largest_n3r": {"light_polarised": "at θ = 85° from z and φ = −30° from x", "field": "along [110]", "refractive_index": 1.697, "r_pm_per_V": 3.84, "electrons_part_pm_per_V": 1.77, "ions_part_pm_per_V": 2.07, "vibrations_that_give_most": [{"frequency_cm-1": 307, "part_pm_per_V": 0.82, "kinetic_energy": "64% on N and 30% on C"}, {"frequency_cm-1": 373, "part_pm_per_V": 0.72, "kinetic_energy": "79% on N and 17% on C"}]}, "r_pm_per_V": {"r11": -3.85, "r41": 0.11}, "electrons_parts_pm_per_V": {"r11": -1.78, "r41": 0.0}, "ions_parts_pm_per_V": {"r11": -2.07, "r41": 0.11}, "refractive_indices_for_light_polarised": {"across c": 1.694, "along c": 2.282}}, "structure": {"cell": {"a": 6.223, "c": 14.921}, "sites": [["Lu", "6c", 0, 0, 0.173], ["C", "9d", 0.2865, 0, 0], ["N", "18f", 0.0059, 0.4287, 0.5915]], "relaxed_in": "r²SCAN", "starting_structure": "a calculated one from the Materials Project"}, "ground_state": {"method": "r²SCAN", "program": "dft", "energy_above_hull_meV_per_atom": 47, "magnetic_order": "none"}, "notes_on_the_results": {"notes": ["The electrons' response keeps r²SCAN's own gap, which is about 4.2 eV on its k-mesh, though a mesh can miss the band edges. The cell is clamped, as above its acoustic resonances, so the part that a piezoelectric strain adds is left out.", "The ratio of n³r to the clamped permittivity along the field is largest for about the same light and field as n³r. That permittivity is 5.06.", "The remaining notes are on the crystal's structure and ground state.", "The crystal lies 47 meV per atom above another structure of this formula, a measured one (COD 4306067) in space group R-3c."]}, "run_times": {"this_property": ["r²SCAN DFPT Raman tensors and χ⁽²⁾ with their ground state (11 atoms, 3×3×3 k-mesh, further k-points of its own for the field's response): 28 s on 16 vCPUs (Intel Xeon).", "r²SCAN DFPT Γ-point phonons, permittivity and Born charges with their ground state (11 atoms, 4×4×4 k-mesh, further k-points of its own for the field's response): 28 s on 16 vCPUs (Intel Xeon).", "Together these used 15 vCPU-minutes."]}}